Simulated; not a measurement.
{"formula": "La2Co2Sn2C", "space_group": "C2/m", "property": "optical response and colour of a metal", "method": {"name": "r²SCAN", "program": "dft", "known_error": "In our tests on 21 metals, its reflectance near 633 nm missed the measured one by 4 percentage points in the median, but by 19 to 28 in copper, TiN and AuAl₂, and in an earlier test by 38 in VN."}, "notes": ["The spectrum is that of independent particles, without local fields or spin–orbit coupling. The free electrons' damping isn't calculated, but taken as 0.1 eV. The transitions between bands are smeared by 0.1 eV, and their lifetimes, which would smooth peaks and dips, are left out.", "A reflectance is a flat surface's at normal incidence, and the colour is that of its mirror reflection in daylight. They and ε are means over polarisations. The film is free-standing and has that mean ε, and the sunlight is AM1.5G. The sphere is far smaller than the wavelength, and a value for a range is a mean over photon energy.", "r²SCAN misplaces the f levels of La, so the transitions from or to them are unreliable.", "The lowest plasmon is taken as the first energy at which ε₁ rises through zero with an ε₂ under 2, or under 5 if that zero is sharp. The strongest peak of energy loss can lie far higher. Over 8 eV ε₁ often grazes zero, so the plasmon can be many eV wide, and another zero could have counted. Its energy hasn't been tested against measurement.", "The remaining notes are on the crystal's structure and ground state.", "r²SCAN puts the magnetic metals Cr, Fe and Co too low in energy beside many of their compounds, so one that has been made can seem unstable, most of all where that element is among its competing phases."], "values": {"unscreened_plasma_energy_of_free_electrons_eV": 3.21, "least_unscreened_plasma_energy_over_polarisations_eV": 2.56, "polarisation_of_plasmon_and_onset": "in the direction in which the crystal conducts best", "lowest_plasmon_eV": 13.7, "interband_onset_eV": null, "reflectance_percent": {"450 nm": 43, "550 nm": 45, "633 nm": 48, "650 nm": 48}, "permittivity_at_633_nm": {"ε1": 2.6, "ε2": 16}, "interband_ε2": {"0.5 eV": 30, "0.75 eV": 22, "1 eV": 19, "1.25 eV": 22, "1.5 eV": 21, "2 eV": 16, "3 eV": 12, "5 eV": 9.4}, "colour_CIELAB": {"L*": 73, "a*": 0, "b*": 2, "C*": 2}, "sunlight_absorbed_by_an_opaque_piece_percent": 51, "daylight_through_a_10_nm_film_percent": 29, "width_of_hyperbolic_range_eV": 0.0, "absorption_of_a_small_sphere_in_water_um2_per_um3": {"400 to 700 nm": 15, "700 to 1350 nm": 5.6}, "mean_interband_ε2_from_800_to_2500_nm": 22}, "structure": {"cell": {"a": 11.199, "b": 4.351, "c": 7.44, "beta": 126.91}, "sites": [["La", "4i", 0.4426, 0, 0.1744], ["Co", "4i", 0.1782, 0, 0.2442], ["Sn", "4i", 0.1761, 0, 0.5978], ["C", "2a", 0, 0, 0]], "relaxed_in": "r²SCAN", "starting_structure": "a calculated one from the Open Quantum Materials Database"}, "ground_state": {"method": "r²SCAN", "program": "dft", "energy_above_hull_meV_per_atom": 49, "magnetic_order": "none"}, "notes_on_the_results": {"notes": ["The free electrons' plasma energy is 3.21 eV (3.5 along b, 3.5 nearly perpendicular to the bc plane and 2.6 at 3° from c). The plasmon is given for light polarised in the direction in which the crystal conducts best. That polarisation's ε₁ first rises through zero at 0.99 eV, but with an ε₂ of 13 that is too damped to count as a plasmon. The lowest zero that is sharp, or has little loss, is the plasmon at 13.70 eV.", "For light polarised in the direction in which the crystal conducts best, the ε₂ of the transitions between bands is already over 1 at 0.3 eV, the lowest energy that is looked at, so no onset is given. A clear window, in which it stays under 1 just above the plasmon, is looked for only where the plasmon lies under 5 eV.", "At 633 nm, depending on the polarisation, the reflectance runs from 45 to 52%, a contrast of 7 points.", "The absorption of a small sphere of it in water has no strong, clear peak between 0.5 and 5 eV, but rises to 53 μm² per μm³ by 5 eV. The sphere's plasmon needs ε₁ near −3.5 and a small ε₂.", "From 3.05 eV to 4.66 eV, ε₁ is negative for one polarisation and positive for another, and that is the widest of several such stretches. But to count as hyperbolic it has to be larger in size than ε₂ in both, and no such range is 0.05 eV wide. Within that stretch it comes nearest at 3.96 eV, where ε is −2.2 + 9.9i at 53° from a and 2.6 + 8.4i along b."]}, "run_times": {"this_property": ["r²SCAN single point with independent-particle optics (7 atoms, 400 k-points, 76 empty bands): 38 min on 4 vCPUs (AMD EPYC)."]}}